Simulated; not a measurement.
{"formula": "LaNb2O6", "space_group": "C2/m", "property": "optical response and colour of a metal", "method": {"name": "r²SCAN", "program": "dft", "known_error": "In our tests on 21 metals, its reflectance near 633 nm missed the measured one by 4 percentage points in the median, but by 19 to 28 in copper, TiN and AuAl₂, and in an earlier test by 38 in VN."}, "notes": ["The spectrum is that of independent particles, without local fields or spin–orbit coupling. The free electrons' damping isn't calculated, but taken as 0.1 eV. The transitions between bands are smeared by 0.1 eV, and their lifetimes, which would smooth peaks and dips, are left out.", "A reflectance is a flat surface's at normal incidence, and the colour is that of its mirror reflection in daylight. They and ε are means over polarisations. The film is free-standing and has that mean ε, and the sunlight is AM1.5G. The sphere is far smaller than the wavelength, and a value for a range is a mean over photon energy. The dip is the lowest clear local minimum from 390 to 750 nm, and its place is only rough.", "The lowest plasmon is taken as the first energy at which ε₁ rises through zero with an ε₂ under 2, or under 5 if that zero is sharp. The strongest peak of energy loss can lie far higher."], "values": {"unscreened_plasma_energy_of_free_electrons_eV": 2.19, "least_unscreened_plasma_energy_over_polarisations_eV": 0.09, "polarisation_of_plasmon_and_onset": "in the direction in which the crystal conducts best", "lowest_plasmon_eV": 1.81, "interband_onset_eV": 1.17, "width_of_clear_window_above_plasmon_eV": 2.14, "reflectance_percent": {"450 nm": 9, "550 nm": 12, "633 nm": 16, "650 nm": 16}, "permittivity_at_633_nm": {"ε1": 4.3, "ε2": 2.5}, "dip_in_reflectance": {"wavelength_nm": 450, "reflectance_percent": 9}, "interband_ε2": {"0.5 eV": 0.0, "0.75 eV": 0.83, "1 eV": 3.1, "1.25 eV": 3.8, "1.5 eV": 0.94, "2 eV": 2.6, "3 eV": 0.06, "5 eV": 5.2}, "colour_CIELAB": {"L*": 43, "a*": 2, "b*": 7, "C*": 7}, "sunlight_absorbed_by_an_opaque_piece_percent": 74, "daylight_through_a_10_nm_film_percent": 82, "width_of_hyperbolic_range_eV": 1.2, "absorption_of_a_small_sphere_in_water_um2_per_um3": {"400 to 700 nm": 5.2, "700 to 1350 nm": 15}, "mean_interband_ε2_from_800_to_2500_nm": 1.9}, "structure": {"cell": {"a": 9.614, "b": 4.064, "c": 7.246, "beta": 115.12}, "sites": [["La", "2a", 0, 0, 0], ["Nb", "4i", 0.1837, 0, 0.5978], ["O", "4i", 0.0121, 0, 0.679], ["O", "4i", 0.3042, 0, 0.4044], ["O", "4i", 0.3432, 0, 0.8624]], "relaxed_in": "r²SCAN", "starting_structure": "a calculated one from the Alexandria database"}, "ground_state": {"method": "r²SCAN", "program": "dft", "energy_above_hull_meV_per_atom": 70, "magnetic_order": "none"}, "notes_on_the_results": {"notes": ["The free electrons' plasma energy is 2.19 eV (3.7 along b, 0.6 along a and 0.1 perpendicular to the ab plane). The plasmon is given for light polarised in the direction in which the crystal conducts best. With the transitions between bands, the lowest plasmon lies at 1.81 eV, where that polarisation's ε₁ rises through zero and ε₂, with the free electrons' part, is 0.77.", "Up to 8 eV, the mean ε₂ of the transitions between bands has local peaks of 4.3 at 1.2 eV, 2.5 at 2.0 eV and 6.5 at 5.4 eV. For light polarised in the direction in which the crystal conducts best, the ε₂ of the transitions between bands first reaches 1 at 1.17 eV. It stays under 1 from the plasmon up to 3.94 eV, which is a clear window of 2.14 eV.", "At 633 nm, by axis, ε is 0.67 + 0.53i along b, 4.0 + 1.6i nearly perpendicular to the bc plane and 8.3 + 5.5i at 3° from c. Depending on the polarisation, the reflectance runs from 3 to 30%, a contrast of 27 points.", "Between 0.5 and 5 eV, a small sphere of it in water absorbs with its most prominent peak at 1.35 eV, where its cross-section for each volume is 34 μm² per μm³ and ε is −2.9 + 1.6i for the polarisation that absorbs most. The sphere's plasmon needs ε₁ near −3.5 and a small ε₂.", "From 0.3 eV, the lowest energy that is looked at, to 1.50 eV the crystal is hyperbolic: ε₁ is negative for one polarisation and positive for another, and in both larger in size than ε₂. The loss matters least at 0.82 eV, where ε is −15 + 2.5i along b and 6.0 + 0.05i perpendicular to the ab plane. Its upper end is set by the negative ε₁, and just beyond it ε is −1.4 + 1.4i along b.", "Correlation, which makes the electrons of a narrow d band heavier, is left out, so the real plasma energies are probably lower. Its free electrons move almost only along one direction. Such a metal often opens a gap by a Peierls distortion, which needs a larger cell or less symmetry than the relaxation allows. r²SCAN misplaces the f levels of La, so the transitions from or to them are unreliable."]}, "run_times": {"this_property": ["r²SCAN single point with independent-particle optics (9 atoms, 480 k-points, 62 empty bands): 37 min on 4 vCPUs (AMD EPYC)."]}}